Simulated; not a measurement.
{"formula": "GaSe", "space_group": "P6_3/mmc", "property": "point defect", "of": {"defect": "N on Se's site"}, "method": {"name": "r²SCAN+rVV10 supercell at one k-point, searched from several starting structures in PBEsol, corrected for its size, and set against HSE06's band edges", "program": "VASP 6.6.1, with our DFT code for the band edges and the permittivity, and pydefect 0.10.1 for the correction", "known_error": "Twenty-four acceptors' levels were 0.26 eV from measured ones on average, and mostly too deep; formation energies were 0.5 eV off for Schottky and Frenkel pairs, nearly all in halides, and a like calculation of neutral oxygen vacancies was 0.8 eV off."}, "notes": ["Charges from +1 to −1 were calculated, in a supercell of 56 atoms whose images lie 9.9 Å apart. There, at one mean-value k-point, away from Γ, VASP relaxed six defect structures with PBEsol, and then, with r²SCAN+rVV10, the best at each charge that the defect held. A relaxation stops, often at its first step in the second functional, once it is predicted to gain under 4 meV more in the first or 8 meV in the second, and that gain is counted. One that runs out of steps may have up to 50 meV left. The size correction (after Kumagai and Oba) uses a static permittivity of 6.0 to 10.3 by axis.", "N₂ is taken as no richer than at 1000 K and 1 bar, and all else is at 0 K.", "The remaining notes are on the crystal's structure and ground state.", "The gap in r²SCAN+rVV10 is typically 20 to 30% too narrow, by our tests."], "caution": "Some of these results are doubtful; see the notes after them.", "structure": {"cell": {"a": 3.754, "c": 16.115}, "sites": [["Ga", "4f", "1/3", "2/3", 0.1745], ["Se", "4f", "1/3", "2/3", 0.6027]], "relaxed_in": "r²SCAN+rVV10", "starting_structure": "a measured one from the Crystallography Open Database"}, "values": {"host_band_gap_eV": 1.88, "stable_charges": [0, -1], "transition_levels": [{"charges": "0/-1", "above_valence_band_eV": 0.22, "below_conduction_band_eV": 1.66}], "formation_energy_with_fermi_level_at_valence_band_top_eV": {"+1": 2.97, "0": 2.21, "-1": 2.43}, "formation_energy_with_fermi_level_in_mid_gap_eV": 1.49, "growth_for_these_energies": {"favours_the_defect": "most", "chemical_potentials_from_elements_at_0_K_eV": {"N": -1.43, "Se": -1.35}, "in_equilibrium_with": ["solid GaN from the Materials Project"]}, "unpaired_electrons": {"0": 1, "-1": 0}, "capture_of_a_carrier": {"charge_before": 0, "captures": "electron", "zero_phonon_line_eV": 1.66, "relaxation_energy_eV": 0.18, "mean_phonon_energy_meV": 29, "huang_rhys_factor": 6.1, "classical_barrier_to_nonradiative_capture_eV": 3.14, "emission_peak_if_radiative_eV": 1.48, "emission_width_at_300_K_eV": 0.24}}, "ground_state": {"method": "r²SCAN+rVV10", "program": "our DFT code", "energy_above_hull_meV_per_atom": 0, "magnetic_order": "none"}, "notes_on_the_results": {"notes": ["Aligned by the mean electrostatic potential, HSE06's valence-band top lies 0.19 eV below r²SCAN+rVV10's, and its conduction-band bottom 0.26 eV above r²SCAN+rVV10's, whose gap is 1.44 eV with the supercell's settings. Unless it is said below, a deep level stays put while those edges move, so its depth changes by that edge's shift.", "At a charge of −1, it has 3 Ga at 1.92 Å, where Se had 3 Ga at 2.46 Å, and lies 0.5 Å off the site. At a charge of 0, with one unpaired electron and 42% of the atoms' spin on one N, it has 3 Ga at 1.94 Å, where Se had 3 Ga at 2.46 Å, and lies 0.6 Å off the site.", "At a charge of 0 the defect can capture an electron from the conduction-band bottom, which frees 1.66 eV. The atoms then move, by 1.4 amu^½ Å in mass-weighted distance, and give 0.18 eV to phonons, so the emission peaks at 1.48 eV. Of that relaxation, 0.07 eV is the correction for the cell's size, mostly for the ions' polarisation beyond it. The motion and its forces are only those within the cell. By the forces that set off that motion, the phonons' mean energy is 29 meV, and so the Huang–Rhys factor is 6.1. That makes the band 0.17 eV wide at half its height in the cold, and 0.24 eV at 300 K. The two states' parabolas cross 3.1 eV up, which is the classical barrier to capture without light. Any error in HSE06's gap passes into these energies. Stiff modes rule the phonons' mean energy, so the Huang–Rhys factor is a lower bound. In our tests in GaN, this method's emission peaks were 0.15 to 0.9 eV too low.", "At a charge of +1, where it isn't stable, the last carriers may be the band's own, which only so small a cell holds near the defect. Only the nearest neighbours are listed, so longer bonds may be left out."]}, "run_times": {"this_property": ["Our DFT code, r²SCAN single point, 2 runs (8 atoms): 7 s (72 k-points) and 7 s (300 k-points) on 4 vCPUs (AMD EPYC).", "Our DFT code, r²SCAN single point with band energies, 3 runs (8 atoms): from 6 s (72 k-points, bands at 8 k-points) to 11 s (72 k-points, bands at 56 k-points) on 4 vCPUs (AMD EPYC), summing to 23 s.", "Our DFT code, HSE06 single point with band energies (8 atoms, 98 k-points, bands at 3 k-points): 51 s on 16 vCPUs (AMD EPYC).", "Our DFT code, r²SCAN DFPT Γ-point phonons, permittivity and Born charges with their ground state (8 atoms, 128 k-points, 432-point k-mesh for the density and further k-points of its own for the field's response): 32 s on 16 vCPUs (AMD EPYC).", "pydefect, finite-size charge corrections, 8 runs: 2 to 4 s each on 4 vCPUs (AMD EPYC), summing to 22 s.", "Its runs, timed or not, include those on the perfect crystal, and any on an element, but not those behind its hull of competing phases."]}}